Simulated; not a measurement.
{"formula": "IrF3", "space_group": "R-3c", "property": "elastic stiffness", "method": {"name": "r²SCAN, from the stresses under strains of about 1% with the atoms relaxed, at 0 K", "program": "dft", "known_error": "In our tests of r²SCAN on semiconductors and insulators without moments, the bulk modulus was typically 6% from the measured one (167 crystals), and the shear modulus 4%, mostly too high (57)."}, "notes": ["The constants are the independent ones, in Voigt's notation, with x along a and y in the plane of a and b.", "The first three moduli are a polycrystal's, as Hill's means of Reuss's and Voigt's bounds, and they give the sound speeds and the Debye temperature. The hydrostatic bulk modulus is a single crystal's, in the limit of zero pressure. The minimum conductivity is Cahill's estimate of what vibrations alone would carry in the same solid fully disordered, at high temperature, and isn't the crystal's.", "An elastically stable crystal can still have unstable vibrations.", "The values leave out spin–orbit coupling.", "The remaining notes are on the crystal's structure and ground state.", "In our tests on compounds of Rh, Ir, Pd, Pt or Au with oxygen or a halogen, the gap in r²SCAN was typically 30 to 50% narrower than HSE06's, which may itself be too wide."], "caution": "Some of these results are doubtful; see the notes after them.", "values": {"bulk_modulus_GPa": 67.4, "shear_modulus_GPa": 29.7, "young_modulus_GPa": 77.6, "poisson_ratio": 0.31, "elastically_stable": true, "elastic_constants_GPa": {"C11": 101, "C12": 36.9, "C13": 59.3, "C33": 97.3, "C44": 53.8, "C14": -26.0}, "density_g_per_cm3": 8.56, "hydrostatic_bulk_modulus_GPa": 67.0, "bulk_modulus_bounds_GPa": [67.0, 67.8], "shear_modulus_bounds_GPa": [21.9, 37.5], "universal_anisotropy_index": 3.6, "bulk_over_shear_modulus": 2.27, "young_moduli_along_x_y_z_GPa": [48.7, 48.7, 46.2], "linear_compressibilities_along_x_y_z_per_TPa": [5.97, 5.97, 3.0], "longitudinal_sound_speed_km_per_s": 3.53, "transverse_sound_speed_km_per_s": 1.86, "mean_sound_speed_km_per_s": 2.08, "debye_temperature_K": 270, "minimum_lattice_thermal_conductivity_W_per_m_K": 0.77}, "structure": {"cell": {"a": 4.942, "c": 13.718}, "sites": [["Ir", "6b", 0, 0, 0], ["F", "18e", 0.3302, 0, 0.25]], "relaxed_in": "r²SCAN", "starting_structure": "a measured one from the Crystallography Open Database"}, "ground_state": {"method": "r²SCAN", "program": "dft", "energy_above_hull_meV_per_atom": 0, "magnetic_order": "none"}, "notes_on_the_results": {"notes": ["The crystal is so anisotropic that its polycrystal's shear modulus, and what follows from that, is only a rough guide."]}, "run_times": {"this_property": ["r²SCAN relaxation in a fixed cell for the elastic constants, 4 runs (8 atoms, 6×6×6 k-mesh): from 9 s to 13 s (both of those: 3 steps) on 16 vCPUs, summing to 43 s.", "r²SCAN relaxation in a fixed cell for the elastic constants (8 atoms, 6×6×6 k-mesh, 1 step): 8 s on 4 vCPUs (Intel Xeon).", "Together these used 12 vCPU-minutes."]}}